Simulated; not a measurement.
{"series": "A molecule breaks one of a surface atom's bonds (the etchant: HF; the proton's relay: H₂O; the surface: Si(100)-(2×1), with one H on each dimer atom; the site: 1; the bond: to *SiH (a dimer bond); the atom's end groups: F; the atom's bonds to the solid: 3)", "what_changes": "the strain, in %", "about": "These values are gathered from the members' own records, and the series may have further members that aren't given here. A pair of members is compared in the methods that have both. The methods disagree on it if two put it in opposite orders, each by more than any stated margin, and it's otherwise too close to tell if one is within that margin. Signs are counted likewise. A percentage is null where the mean size is within the margin. Agreement between methods doesn't show that they're right.", "quantities": [{"quantity": "the adsorption energy, in eV", "methods_and_checks": ["Plane-wave PAW DFT on slabs in VASP 6.6.1, with no zero-point terms. A learned potential proposed the structures, r²SCAN+rVV10 converged them, and any other method is a single point on those. Where 17 saddles from the same search were set against experiments, mostly for small molecules on silicon and metals, r²SCAN+rVV10's energy from the gas was off by 0.38 eV on average (70% of their mean size), and too low in 16. Against seven measured activation energies of eliminations from silanes, halodisilanes and germanes in the gas, r²SCAN+rVV10 with zero-point terms was off by 0.18 eV on average (8%), and missed our mark on the changes between like reactions (0.28 eV off, or about 100% of their mean size). On those molecules ωB97M-V (7%) and CCSD(T) (5%) met our marks. The highest step of one atom's removal didn't predict the measured activation energies of eight whole etches of Si and SiO₂, and missed our mark. Three of those, all by halogens or their atoms, had a stage for which no path to a stable product was found, and the other five were off by 0.8 eV on average (about 80%). These checks, and any counts of repeated searches, are from calculations in our DFT code, another code. The quickest 26 of 28 steps that were searched afresh in both codes had the same sort of outcome, though in one a search found only a part of the path. Their r²SCAN+rVV10 barriers and other energies differed by a mean 0.018 eV (under 2%), and by at most 0.05 eV but for two reaction energies (0.13 and 0.28 eV), whose searches probably found different products. The other 2 weren't compared. RPBE has no dispersion term, so can put a state that dispersion binds, as it does a large adsorbed molecule, far too high. The methods' agreement is therefore also counted without it. A value “on a cluster” is a hybrid's on the slab, corrected to the named method on a cluster that is cut from it, and so isn't independent of that hybrid's."], "members": [{"member": "-2", "note": "Its own record lists a doubt.", "r²SCAN+rVV10": -0.84, "HSE06-D3(BJ)": -0.73, "rev-vdW-DF2": -0.76, "RPBE": -0.3, "ωB97M-V on a cluster": -0.73}, {"member": "2", "note": "Its own record lists a doubt.", "r²SCAN+rVV10": -0.95, "HSE06-D3(BJ)": -0.85, "rev-vdW-DF2": -0.89, "RPBE": -0.33, "ωB97M-V on a cluster": -0.83}], "agreement": {"margin": 0.03, "all methods but RPBE and ωB97M-V on a cluster": {"on_each_member's_sign": {"agree": 2, "disagree": 0}, "on_each_pair's_order": {"agree": 1, "disagree": 0}}, "all methods": {"on_each_member's_sign": {"agree": 2, "disagree": 0}, "on_each_pair's_order": {"agree": 0, "disagree": 0, "too_close_to_tell": 1}}, "HSE06-D3(BJ) against r²SCAN+rVV10": {"on_each_member's_sign": {"agree": 2, "disagree": 0}, "on_each_pair's_order": {"agree": 1, "disagree": 0}, "mean_difference": 0.105, "mean_absolute_difference_as_percent_of_the_mean_size": 11.7, "mean_absolute_difference_in_changes_between_members_as_percent_of_their_mean_size": 9.1}, "rev-vdW-DF2 against r²SCAN+rVV10": {"on_each_member's_sign": {"agree": 2, "disagree": 0}, "on_each_pair's_order": {"agree": 1, "disagree": 0}, "mean_difference": 0.07, "mean_absolute_difference_as_percent_of_the_mean_size": 7.8, "mean_absolute_difference_in_changes_between_members_as_percent_of_their_mean_size": 18.2}, "RPBE against r²SCAN+rVV10": {"on_each_member's_sign": {"agree": 2, "disagree": 0}, "on_each_pair's_order": {"agree": 0, "disagree": 0, "too_close_to_tell": 1}, "mean_difference": 0.58, "mean_absolute_difference_as_percent_of_the_mean_size": 64.8, "mean_absolute_difference_in_changes_between_members_as_percent_of_their_mean_size": 72.7}, "ωB97M-V on a cluster against r²SCAN+rVV10": {"on_each_member's_sign": {"agree": 2, "disagree": 0}, "on_each_pair's_order": {"agree": 1, "disagree": 0}, "mean_difference": 0.115, "mean_absolute_difference_as_percent_of_the_mean_size": 12.8, "mean_absolute_difference_in_changes_between_members_as_percent_of_their_mean_size": 9.1}}}, {"quantity": "the reaction energy, in eV", "methods_and_checks": ["Plane-wave PAW DFT on slabs in VASP 6.6.1, with no zero-point terms. A learned potential proposed the structures, r²SCAN+rVV10 converged them, and any other method is a single point on those. Where 17 saddles from the same search were set against experiments, mostly for small molecules on silicon and metals, r²SCAN+rVV10's energy from the gas was off by 0.38 eV on average (70% of their mean size), and too low in 16. Against seven measured activation energies of eliminations from silanes, halodisilanes and germanes in the gas, r²SCAN+rVV10 with zero-point terms was off by 0.18 eV on average (8%), and missed our mark on the changes between like reactions (0.28 eV off, or about 100% of their mean size). On those molecules ωB97M-V (7%) and CCSD(T) (5%) met our marks. The highest step of one atom's removal didn't predict the measured activation energies of eight whole etches of Si and SiO₂, and missed our mark. Three of those, all by halogens or their atoms, had a stage for which no path to a stable product was found, and the other five were off by 0.8 eV on average (about 80%). These checks, and any counts of repeated searches, are from calculations in our DFT code, another code. The quickest 26 of 28 steps that were searched afresh in both codes had the same sort of outcome, though in one a search found only a part of the path. Their r²SCAN+rVV10 barriers and other energies differed by a mean 0.018 eV (under 2%), and by at most 0.05 eV but for two reaction energies (0.13 and 0.28 eV), whose searches probably found different products. The other 2 weren't compared. RPBE has no dispersion term, so can put a state that dispersion binds, as it does a large adsorbed molecule, far too high. The methods' agreement is therefore also counted without it. A value “on a cluster” is a hybrid's on the slab, corrected to the named method on a cluster that is cut from it, and so isn't independent of that hybrid's."], "members": [{"member": "-2", "note": "Its own record lists a doubt.", "r²SCAN+rVV10": -1.51, "HSE06-D3(BJ)": -1.31, "rev-vdW-DF2": -1.34, "RPBE": -0.89, "ωB97M-V on a cluster": -1.53}, {"member": "2", "note": "Its own record lists a doubt.", "r²SCAN+rVV10": -1.65, "HSE06-D3(BJ)": -1.44, "rev-vdW-DF2": -1.48, "RPBE": -1.07, "ωB97M-V on a cluster": -1.66}], "agreement": {"margin": 0.03, "all methods but RPBE and ωB97M-V on a cluster": {"on_each_member's_sign": {"agree": 2, "disagree": 0}, "on_each_pair's_order": {"agree": 1, "disagree": 0}}, "all methods": {"on_each_member's_sign": {"agree": 2, "disagree": 0}, "on_each_pair's_order": {"agree": 1, "disagree": 0}}, "HSE06-D3(BJ) against r²SCAN+rVV10": {"on_each_member's_sign": {"agree": 2, "disagree": 0}, "on_each_pair's_order": {"agree": 1, "disagree": 0}, "mean_difference": 0.205, "mean_absolute_difference_as_percent_of_the_mean_size": 13.0, "mean_absolute_difference_in_changes_between_members_as_percent_of_their_mean_size": 7.1}, "rev-vdW-DF2 against r²SCAN+rVV10": {"on_each_member's_sign": {"agree": 2, "disagree": 0}, "on_each_pair's_order": {"agree": 1, "disagree": 0}, "mean_difference": 0.17, "mean_absolute_difference_as_percent_of_the_mean_size": 10.8, "mean_absolute_difference_in_changes_between_members_as_percent_of_their_mean_size": 0.0}, "RPBE against r²SCAN+rVV10": {"on_each_member's_sign": {"agree": 2, "disagree": 0}, "on_each_pair's_order": {"agree": 1, "disagree": 0}, "mean_difference": 0.6, "mean_absolute_difference_as_percent_of_the_mean_size": 38.0, "mean_absolute_difference_in_changes_between_members_as_percent_of_their_mean_size": 28.6}, "ωB97M-V on a cluster against r²SCAN+rVV10": {"on_each_member's_sign": {"agree": 2, "disagree": 0}, "on_each_pair's_order": {"agree": 1, "disagree": 0}, "mean_difference": -0.015, "mean_absolute_difference_as_percent_of_the_mean_size": 0.9, "mean_absolute_difference_in_changes_between_members_as_percent_of_their_mean_size": 7.1}}}]}